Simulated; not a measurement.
{"property": "XPS core-level shifts at a defect", "host": "zinc-blende InP", "formula": "InP", "space_group": "F-43m", "defect": "In on a site of P", "symbol": "In_P(+4)", "charge": 4, "series": ["Core-level shifts of the host's atoms around native defects in zinc-blende InP"], "method": "Every value is calculated by DFT, and not measured, in the plane-wave PAW program VASP 6.6.1. The cell has 216 sites, on a lattice from r²SCAN in our DFT code, with one mean-value k-point, a cutoff of 320 eV and the PAW files In and P_GW. The In that gets a hole has In_d instead, whose d shell is in the valence, both with the hole and without, but not in the relaxation or the table of atoms. The start is the lowest state of this charge in an earlier search of many sites, shapes and spins, in r²SCAN and HSE06. Its relaxation is in the meta-GGA r²SCAN, as a closed shell. That state's bonds, charges and core levels are used to choose at most three atoms, within 5.5 Å of the defect. On that structure, r²SCAN, the screened hybrid HSE06 and the GGA PBEsol give each one's binding energy as the difference of two total energies (ΔSCF), without and with a whole core hole. Its electron leaves the cell, the valence electrons relax, and the atoms and the other core electrons are held. The hole has no spin, and there is no spin–orbit coupling. Such an energy holds a constant of the PAW file, so only its shift is given, from a reference in the same supercell. Our own code aligns each cell with the perfect one by its far atoms' core levels, and takes out the potential of a charged defect's images, as Kumagai and Oba's point charges (Phys. Rev. B 89, 195205) in the crystal's calculated static permittivity. Bader charges are from critic2, with the smooth valence density summed in the whole density's basins, so they can differ from all-electron ones. The warm-ups start from neutral atoms' density, which in a charged cell draws a harmless warning from VASP's mixer (BRMIX).", "definitions": "A positive shift is to a higher binding energy. It's that between two peaks of one sample, with one Fermi level, in the limit of few defects. A defect that moves the Fermi level also moves all the peaks together, which isn't counted. A charged defect's own potential is counted, with no screening by free carriers or by a nearby defect of the other sign. The initial-state part is from the Kohn–Sham core level in the ground state, and the screening part is the rest, which is negative where the electrons screen the hole better than at the reference. The final state is the one that an SCF with a closed shell reached, and there are no satellites, widths or intensities. Few atoms lie beside a dilute defect, so a shift doesn't show that its peak could be seen. A small v is a vacancy.", "lab_check": "This method missed its lab check, whose mark was a mean miss of 25%. On 36 shifts of a host's atom with one or two known bonds changed, r²SCAN's mean miss was 0.63 eV, or 56% of the measured shifts' mean size (59% in HSE06 and 52% in PBEsol). Of the 34 that were measured at 0.3 eV or more, it gave 33 the right sign and 1 almost no shift, but it gave the smaller shift of Si–H in silicon the wrong sign. All are lines of O, C, Si, Ge or As, so no metal's line was checked, and none was measured at a lone defect in a bulk crystal. They are of the same bond at a surface, at an interface or in a film, where its strain, screening and charge differ. Our shift was too large in 13 of the 14 where our defect was charged (mostly O–H), and too small in 15 of the 22 where it was neutral. On 6 shifts between two forms of a guest, mostly in heavily doped or implanted samples, r²SCAN's mean miss was 2.55 eV (89%), with every sign right. Most of that miss is from two shifts in SiO₂ between forms of opposite charge, which it made about 2.5 times too large.", "known_error": "In our tests in r²SCAN, a cell about twice as large moved 35 shifts at 16 charged defects by a mean 0.02 eV (1.5% of their mean size) and at most 0.08, and 12 shifts at 6 neutral ones by a mean 0.04 eV (6%) and at most 0.15, at a deep defect in silicon. A cutoff of 600 eV with harder PAW files for the light elements moved 20 shifts by a mean 0.01 eV (0.7%). Like atoms' core levels in the perfect cells differ by up to 0.04 eV, and mostly by under 0.01, so a shift of under 0.1 eV means little. Searching 47 defects again, with three times the random moves, found a state that was over 0.1 eV lower at 5 of their 154 stable charges (3%), all in oxides.", "notes": ["With one k-point, atoms that should be alike beside a deep defect in silicon can differ in their places and shifts, and the most shifted of them is the one given. This host's narrow gap probably gives it the same error.", "In our tests on a few gas molecules, the frozen core of this PAW file for P made P 2p shifts about 8% larger than all-electron ΔSCF's in PySCF."], "lines": [{"line": "In 3d", "atom": "In1", "which": "part of the defect itself, on no site of In's own or sharing one", "neighbours_in_r²SCAN": "3 P at 2.87 to 2.88 Å and 6 In at 3.07 to 3.57 Å", "Bader_charge_in_r²SCAN_e": 0.37, "against": "the line of In in the perfect crystal", "shift_eV": {"r²SCAN": 1.64, "HSE06": 1.77}, "no_value": {"PBEsol": "With the core hole, the far atoms feel about half of the usual charge or less, by a rough test of ours. So unless a filled defect level is only polarised, the valence band may have given the defect much of an electron, leaving a hole spread over the cell, whose energy this cell can't give."}, "agreement_between_methods": "The two methods agree on the sign. They span 0.13 eV, or 8% of their mean size.", "parts_in_r²SCAN_eV": {"initial_state": 1.79, "screening": -0.15}, "alignment_and_images_included_in_r²SCAN_eV": 0.69, "reference_sites_in_r²SCAN": [{"neighbours": "4 P at 2.56 Å", "Bader_charge_e": 0.82}]}, {"line": "P 2p", "atom": "P3", "which": "of the P at and around the defect, the one with the largest initial-state shift, which is on or near a site of its own, 2.9 Å from the nearest part of the defect", "neighbours_in_r²SCAN": "5 In at 2.56 to 2.88 Å", "Bader_charge_in_r²SCAN_e": -0.87, "against": "the line of P in the perfect crystal", "shift_eV": {"r²SCAN": 1.16, "HSE06": 1.2, "PBEsol": 1.07}, "agreement_between_methods": "The three methods agree on the sign. They span 0.13 eV, or 11% of their mean size.", "parts_in_r²SCAN_eV": {"initial_state": 1.29, "screening": -0.13}, "alignment_and_images_included_in_r²SCAN_eV": 0.67, "reference_sites_in_r²SCAN": [{"neighbours": "4 In at 2.56 Å", "Bader_charge_e": -0.82}]}], "structure_in_r²SCAN": {"shape": "One In lies between the sites, with 3 P at 2.87 to 2.88 Å and 6 In at 3.07 to 3.57 Å. A 4-fold site of P is empty, 1.83 Å from the In.", "largest_force_eV_per_Å": 0.03, "triplet_above_the_closed_shell_at_this_structure_and_k_point_eV": 1.18, "primitive_cell_Å": ["2.9534 -2.9534 0.0000", "-2.9534 0.0000 -2.9533", "2.9534 2.9534 0.0000"], "supercell_matrix": [[-3, -6, -3], [-3, 0, 3], [-3, 0, -3]], "nearest_image_Å": 17.7}, "run_times": ["r²SCAN relaxation in VASP, with core levels and a triplet's single point (216 atoms): 2,166 s on 16 vCPUs (AMD EPYC).", "r²SCAN relaxation of the perfect cell in VASP, with core levels (216 atoms): 286 s on 16 vCPUs (Intel Xeon).", "r²SCAN single point in VASP, and its Bader charges in critic2, 2 runs (216 atoms): 446 to 521 s each on 16 vCPUs (AMD EPYC).", "r²SCAN single points without a core hole and with each, in VASP, from a semilocal warm-up, 4 runs (216 atoms): 659 to 2,043 s each on 16 vCPUs (AMD EPYC, Intel Xeon).", "HSE06 single point without a core hole, in VASP, from a semilocal warm-up, 4 runs (216 atoms): 1,413 to 2,700 s each on 16 vCPUs (AMD EPYC, Intel Xeon).", "HSE06 single point with a core hole, in VASP, from a semilocal warm-up, 4 runs (216 atoms): 2,142 to 2,738 s each on 16 vCPUs (AMD EPYC, Intel Xeon).", "PBEsol single points without a core hole and with each, in VASP, from a semilocal warm-up, 4 runs (216 atoms): 291 to 704 s each on 16 vCPUs (AMD EPYC, Intel Xeon).", "PBEsol single point without a core hole, in VASP, from a semilocal warm-up (216 atoms): 126 s on 16 vCPUs (Intel Xeon)."]}